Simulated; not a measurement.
{"formula": "Sr5InGe2", "space_group": "I4/mcm", "property": "surface energy and work function", "of": {"face": "(1 1 2)", "terminations": ["2 Sr, with Sr at 0.57 Å beneath it as cut", "Sr, with 2 Sr at 0.53 Å beneath it as cut"]}, "method": {"name": "r²SCAN on a slab", "program": "dft", "known_error": "In our r²SCAN tests on four faces of Fe and Ni, work functions were 0.25 to 1.0 eV too low, and Fe's mean surface energy matched measurement; other magnets' are untested."}, "notes": ["The slab was started in the crystal's magnetic order, and no other was tried at the face.", "The surface stress is rough: in our test on one face of a metal, it went from 0.8 to 1.9 N/m with the mesh and the thickness.", "The moments are sizes, for each element's outermost atoms, however deep those lie. Each is within a sphere whose radius is about 0.4 of its atom's shortest bond, so a change in that bond at the face changes the value by that alone.", "The slab's two sides differ, so its energy and stress are their means, and any pair of numbers is in the order of the terminations.", "The slab is bare and stoichiometric. A learned potential (PET-OMat) chose its cut and starting positions, from which r²SCAN relaxed it, with its middle held. A reconstruction may have been missed, and no other thickness was tried."], "caution": "The crystal's structure or ground state is in some doubt; see the notes after the results.", "structure": {"cell": {"a": 8.318, "c": 16.331}, "sites": [["Sr", "4c", 0, 0, 0], ["Sr", "16l", 0.1755, 0.6755, 0.1346], ["In", "4a", 0, 0, 0.25], ["Ge", "8h", 0.3881, 0.8881, 0]], "relaxed_in": "r²SCAN", "starting_structure": "a calculated one from the Alexandria database", "slab": {"atoms": 96, "thickness_A": 14.3, "surface_cell": {"a": 11.76, "b": 20.13, "gamma": 90.0}}}, "values": {"mean_surface_energy_J_per_m2": 0.61, "work_function_eV": [2.22, 2.49], "mean_tensile_surface_stress_averaged_over_directions_N_per_m": 0.6, "outer_atoms_move_out_from_slab_middle_A": [{"Sr": -0.23}, {"Sr": -0.2}], "moment_within_spheres_of_topmost_atoms_μB": [{"In": 0.16}, {"In": 0.36}], "their_moment_within_spheres_in_the_crystal_μB": [{"In": 0.38}, {"In": 0.38}]}, "ground_state": {"method": "r²SCAN", "program": "dft", "energy_above_hull_meV_per_atom": 18, "magnetic_order": "antiferromagnetic"}, "notes_on_the_results": {"notes": ["The cut breaks 10.1 Sr–Sr (3.77 to 4.16 Å), 8.4 Sr–Ge (3.29 to 3.36 Å) and 5.1 Sr–In (3.60 to 4.08 Å) bonds per nm², for the two new faces together.", "Another cut of this face gives 0.6 J/m².", "The remaining notes are on the crystal's structure and ground state.", "DFT often gives a metal weak moments that the real one lacks, so this one's may not be real."]}, "run_times": {"this_property": ["The learned potential PET-OMat, first guess at the structure, which DFT may not use (32 atoms): 8 s on 4 vCPUs (AMD EPYC).", "The learned potential PET-OMat, screening and relaxations of candidate slabs, 3 runs (at most 96 atoms): from 59 s (1 face) to 3.5 min (10 faces) on 16 vCPUs, summing to 5.5 min.", "r²SCAN relaxation in a fixed cell, 4 runs (spin-polarised, cell with vacuum): from 57 s (32 atoms, 25 k-points, 5 steps) to 19 min (64 atoms, 10 k-points, 6 steps) on 16 vCPUs, summing to 33 min.", "r²SCAN relaxation in a fixed cell, 3 runs (96 atoms, 8 k-points, spin-polarised, cell with vacuum): from 8.7 min (6 steps) to 18 min (5 steps) on 32 vCPUs (Intel Xeon), summing to 44 min.", "r²SCAN single point, 8 runs (spin-polarised): from 91 s (32 atoms, 189 k-points) to 25 min (96 atoms, 15 k-points, cell with vacuum) on 16 vCPUs, summing to 73 min.", "r²SCAN single point (96 atoms, 15 k-points, spin-polarised, cell with vacuum): 10 min on 32 vCPUs (Intel Xeon).", "Together these used 59 vCPU-hours.", "These runs were for 6 cuts of its faces together."]}}